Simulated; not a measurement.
{"formula": "CrAl4", "space_group": "I4/m", "property": "relaxed structure and formation energy", "method": {"name": "r²SCAN", "program": "dft", "known_error": "On magnetic metals in our tests, it missed measured formation enthalpies by 0.08 eV per atom and volumes by 2% on average. Its competing phases and elements may have used any of our builds. Put on one zero, their energies agreed within 0.13 meV per atom in nine of ten, but about one magnetic run in fifty ended in another state."}, "notes": ["A learned potential took the relaxation's first steps, and DFT finished it. No distortion of lower symmetry was looked for, except any that an order of spins or orbitals brings, so the crystal may be unstable against one.", "The hull is built from a list of measured and predicted phases of these elements, in the same method. Most of those were relaxed by a learned potential and then loosely by DFT, which in a few left the potential's cell as it was.", "In our tests the cohesive energies of 22 transition metals missed by 0.4 eV per atom on average, and a compound carries its elements' errors in proportion.", "The states at the Fermi level are averaged over about 0.1 eV.", "The formation energy is relative to antiferromagnetic bcc Cr and fcc Al.", "r²SCAN puts the magnetic metals Cr, Fe and Co too low in energy beside many of their compounds, so one that has been made can seem unstable, most of all where that element is among its competing phases. In our tests, the formation energies of CoSb, Co₂P, Zr₂Co, HfCo₂, FeGe, FeSi and Cr₃Si lay about 0.1 to 0.2 eV per atom above measured ones, but those of Pt's alloys with Cr or Fe (CrPt₃, FePt, FePt₃ and Fe₃Pt) lay about as far below.", "r²SCAN can give a metal moments that are too large, or that the real one lacks, and can choose the wrong order."], "values": {"formation_energy_eV_per_atom": -0.102, "energy_above_hull_meV_per_atom": 58, "cohesive_energy_eV_per_atom": 3.67, "band_gap_eV": 0.0, "states_at_fermi_level_per_eV_per_atom": 0.44, "unenhanced_sommerfeld_coefficient_mJ_per_K2_per_mol_of_atoms": 1.03, "density_g_per_cm3": 3.53, "volume_Å3_per_atom": 15.04, "magnetic_order": "antiferromagnetic", "kind_of_order_is_decided_in_this_method": true, "net_moment_μB_per_formula_unit": 0.0, "dimensions_of_bonding": 3, "is_polar": false, "nearest_neighbours_Å": {"Al–Al": 2.7, "Cr–Al": 2.74}, "neighbours": {"Cr": "12 Al (8 at 2.74 and 4 at 2.80 Å) [cuboctahedron]", "Al": "9 Al at 2.70 to 2.88 Å and 3 Cr (2 at 2.74 and 1 at 2.80 Å) [cuboctahedron]"}, "shortest_distances_of_other_pairs_Å": {"Cr–Cr": 3.79}, "lowest_mixture_of_other_formulas": [{"formula": "CrAl3", "space_group": "I4/mmm", "share_of_atoms": 0.8, "formation_energy_eV_per_atom": -0.201, "structure_is_from": "the Materials Project"}, {"formula": "Al", "share_of_atoms": 0.2}], "energy_above_that_mixture_meV_per_atom": 58}, "measured": ["Measured on CrAl4 (phase not stated): formation enthalpy -16.4 kcal/mol (298 K).", "Measured on Al4Cr (ε): formation enthalpy -85.9 kJ/mol."], "structure": {"cell": {"a": 6.296, "c": 3.793}, "sites": [["Cr", "2a", 0, 0, 0], ["Al", "8h", 0.2035, 0.3952, 0]], "relaxed_in": "r²SCAN", "before_relaxation": {"source": "a calculated one from the Alexandria database", "space_group": "I4/m", "cell": {"a": 6.483, "c": 3.469}, "sites": [["Cr", "2a", 0, 0, 0], ["Al", "8h", 0.2097, 0.3978, 0]]}}, "notes_on_the_results": {"notes": ["Another structure of this formula, one built by analogy in space group Cm, is level with the crystal, and has nearly the same volume."]}, "run_times": {"relaxation_and_ground_state": ["The learned potential PET-OMat, first guess at the structure, which DFT may not use (5 atoms): 12 s on 4 vCPUs (AMD EPYC).", "r²SCAN single point, 15 runs: from 3 s (5 atoms, 500 k-points, light settings) to 42 s (10 atoms, 324 k-points, spin-polarised, light settings) on 4 vCPUs, summing to 2.8 min.", "r²SCAN single point, 2 runs (10 atoms, 324 k-points, spin-polarised, light settings): 5 s each on 16 vCPUs (AMD EPYC).", "r²SCAN relaxation (5 atoms, 648 k-points, spin-polarised, 7 steps): 18 s on 16 vCPUs (Intel Xeon).", "r²SCAN relaxation, 3 runs (spin-polarised): from 11 s (5 atoms, 500 k-points, 5 steps) to 17 s (10 atoms, 250 k-points, 6 steps) on 4 vCPUs, summing to 43 s.", "r²SCAN relaxation (10 atoms, 280 k-points, spin-polarised, 8 steps): 4 s on one H100 GPU.", "r²SCAN single point with band energies (10 atoms, 576 k-points, bands at 218 k-points, spin-polarised): 20 s on 4 vCPUs (AMD EPYC 9R45).", "Together these used 24 vCPU-minutes and 4 s of an H100."]}}